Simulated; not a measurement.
{"formula": "KBeSbSe3", "space_group": "P2_1/m", "property": "relaxed structure and formation energy", "method": {"name": "r²SCAN+rVV10", "program": "dft"}, "notes": ["A learned potential took the relaxation's first steps, and DFT finished it. No distortion of lower symmetry was looked for, except any that an order of spins or orbitals brings, so the crystal may be unstable against one.", "The values with spin–orbit coupling rest on a further run, with no atom moved. All the others leave it out.", "The hull is built from a list of measured and predicted phases of these elements, in the same method. Most of those were relaxed by a learned potential and then loosely by DFT, which in a few left the potential's cell as it was.", "A label such as Se1 counts that element's sites, in the structure's order.", "The formation energy is relative to bcc K, hcp Be, rhombohedral Sb and trigonal Se.", "Our list of phases has no other structure of this formula, so none was compared.", "The gap in r²SCAN+rVV10 is typically 20 to 30% too narrow, by our tests."], "structure": {"cell": {"a": 9.192, "b": 3.942, "c": 9.462, "beta": 102.59}, "sites": [["K", "2e", 0.2127, 0.25, 0.1624], ["Be", "2e", 0.5926, 0.25, 0.0791], ["Sb", "2e", 0.1484, 0.25, 0.651], ["Se", "2e", 0.4985, 0.25, 0.839], ["Se", "2e", 0.8444, 0.25, 0.1364], ["Se", "2e", 0.8593, 0.25, 0.5823]], "relaxed_in": "r²SCAN+rVV10", "before_relaxation": {"source": "a calculated one from the Alexandria database", "space_group": "P2_1/m", "cell": {"a": 9.384, "b": 3.985, "c": 9.681, "beta": 104.3}, "sites": [["K", "2e", 0.2158, 0.25, 0.1699], ["Be", "2e", 0.5923, 0.25, 0.0782], ["Sb", "2e", 0.1478, 0.25, 0.6527], ["Se", "2e", 0.4951, 0.25, 0.8406], ["Se", "2e", 0.8414, 0.25, 0.1368], ["Se", "2e", 0.8581, 0.25, 0.5766]]}}, "values": {"formation_energy_eV_per_atom": -0.796, "energy_above_hull_meV_per_atom": 60, "cohesive_energy_eV_per_atom": 3.41, "band_gap_eV": 1.67, "gap_is_direct": false, "least_direct_gap_eV": 1.91, "density_g_per_cm3": 4.04, "volume_Å3_per_atom": 27.88, "magnetic_order": "none", "formation_energy_with_spin_orbit_eV_per_atom": -0.791, "band_gap_with_spin_orbit_eV": 1.59, "least_direct_gap_with_spin_orbit_eV": 1.77, "dimensions_of_bonding": 3, "is_polar": false, "nearest_neighbours_Å": {"Be–Se": 2.25, "Sb–Se": 2.59, "K–Se": 3.29}, "neighbours": {"K": "7 Se at 3.29 to 3.39 Å", "Be": "4 Se (1 at 2.25, 1 at 2.26 and 2 at 2.34 Å) [BeSe₄ tetrahedron, angles 104 to 115°]", "Sb": "6 Se (5 at 2.59 to 2.95 and 1 at 3.32 Å)", "Se1": "3 Be (1 at 2.25 and 2 at 2.34 Å), 2 K at 3.31 Å and 1 Sb at 3.32 Å", "Se2": "1 Be at 2.26 Å, 2 Sb at 2.81 Å and 3 K (1 at 3.34 and 2 at 3.39 Å)", "Se3": "3 Sb (1 at 2.59 and 2 at 2.95 Å) and 2 K at 3.29 Å"}, "shortest_distances_of_other_pairs_Å": {"Be–Be": 2.81, "Be–Sb": 3.66, "K–Be": 3.74, "K–K": 3.94, "Sb–Sb": 3.94}, "lowest_mixture_of_other_formulas": [{"formula": "KSbSe2", "space_group": "P-1", "share_of_atoms": 0.667, "formation_energy_eV_per_atom": -0.814, "structure_is_from": "the Materials Project"}, {"formula": "BeSe", "space_group": "F-43m", "share_of_atoms": 0.333, "formation_energy_eV_per_atom": -0.943, "structure_is_from": "the Materials Project"}], "energy_above_that_mixture_meV_per_atom": 60}, "notes_on_the_results": {"notes": ["Through its 4 Se, Be shares edges with 2 Be and 2 Sb, and corners with 2 Be (Be–Se–Be 115°) and 1 Sb. Through its 6 Se, Sb shares edges with 2 Be and 4 Sb, and a corner with 1 Be. That count leaves out K.", "No moments survive from a start with parallel spins.", "The band gap is indirect, from a point near k = (0.04, 0.09, 0.47) to a point near k = (0.29, 0, −0.25). The least direct gap lies at the zone-boundary point k = (0, 0, 0.5). Here k is in the reciprocal axes of the conventional cell."], "on_the_method": {"known_error": "On compounds with a large volume per atom in our tests, it missed measured formation enthalpies by 0.06 eV per atom and volumes by 1.7% on average. Its competing phases and elements may have used any of our builds. Put on one zero, their energies agreed within 0.13 meV per atom in nine of ten, but about one magnetic run in fifty ended in another state."}}, "run_times": {"relaxation_and_ground_state": ["The learned potential PET-MAD, first guess at the structure, which DFT may not use (12 atoms): 12 s on 4 vCPUs (AMD EPYC).", "r²SCAN+rVV10 single point, 2 runs (12 atoms, 24 k-points): 19 s (spin-polarised) and 27 s on 4 vCPUs (Intel Xeon).", "r²SCAN+rVV10 single point (12 atoms, 120 k-points): 13 s on 16 vCPUs (Intel Xeon).", "r²SCAN+rVV10 relaxation (12 atoms, 24 k-points, 10 steps): 13 s on 16 vCPUs (Intel Xeon).", "r²SCAN+rVV10 single point with band energies, 2 runs (12 atoms, 30 k-points): 7 s (bands at 30 k-points) and 11 s (bands at 85 k-points) on 16 vCPUs (Intel Xeon).", "r²SCAN+rVV10 single point with band energies (12 atoms, 30 k-points, bands at 15 k-points): 12 s on 4 vCPUs (Intel Xeon).", "r²SCAN+rVV10+SOC single point with band energies (12 atoms, 24 k-points, bands at 14 k-points): 17 s on 16 vCPUs (Intel Xeon).", "Together these used 21 vCPU-minutes."]}}